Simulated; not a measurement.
{"formula": "CrGeNbO6", "space_group": "P4_2nm", "property": "phonon spectrum", "method": {"name": "harmonic phonons by finite displacements in r²SCAN+U", "program": "The DFT code for the forces and phonopy 4.13 for the interpolation, with our own scripts for the force constants and sums", "known_error": "In our tests of r²SCAN on magnetic insulators, mostly with a U, the highest optical frequency at Γ, without any longitudinal shift, was typically 1% from the measured one and at worst 35% (17 crystals), and the entropy, which lacks the spins' part, up to 22% too low (4)."}, "notes": ["The force constants are from frozen waves at 6 distinct wavevectors, on a superlattice that is at least 9 Å across.", "The LO–TO splitting is from Born charges and ε∞ found by perturbation theory with PBEsol+U, on the crystal as relaxed in PBEsol+U, with a U of 2.8 eV on Cr, so the longitudinal modes and the highest frequency are less sure than the rest.", "On a superlattice under 10 Å across the displacements may be off by 5% or more, since it has few of the long waves on which they rest.", "The sums over the modes are given whether or not the crystal survives to each temperature, and leave out anharmonicity, thermal expansion and the spins' part.", "An instability between the calculated wavevectors could be missed, as could a weak one to a uniform strain.", "The Debye temperature is that of a Debye spectrum with the same mean frequency, and can lie far from the usual one, which rests on the sound waves.", "The dispersion's lines are in the reciprocal axes of the conventional cell, and run from Γ up to the wave that doubles the primitive cell. A point with * is interpolated, which is least sure for the lowest branches, and can make a real mode imaginary. At ζ = 0 the longitudinal modes have their shift for that direction. On a superlattice under 10 Å across, a low mode with * can be off by half or more, as one was in our test of HfVGe.", "The remaining notes are on the crystal's structure and ground state.", "In our tests on oxides, the gap in r²SCAN with a U missed measured ones by 0.5 eV on average, and was about as often too wide as too narrow.", "r²SCAN+U can choose the wrong magnetic order, or give one to a crystal that really has none."], "values": {"has_imaginary_modes": false, "highest_frequency_cm-1": 838, "optical_frequencies_at_gamma_cm-1": [88, 88, 148, 191, 191, 194, 230, 241, 241, 272, 272, 279, 289, 299, 299, 321, 321, 331, 340, 340, 340, 347, 347, 363, 367, 419, 422, 444, 461, 461, 468, 468, 489, 489, 494, 529, 535, 535, 552, 552, 554, 568, 657, 657, 671, 676, 686, 706, 743, 811, 838], "frequencies_at_zone_boundary_cm-1": {"Z": [61, 61, 88, 88, 168, 168, 171, 171, 180, 180, 228, 228, 261, 261, 288, 288, 300, 300, 330, 330, 332, 332, 334, 334, 346, 346, 388, 388, 435, 435, 457, 457, 461, 461, 497, 497, 508, 508, 536, 536, 548, 548, 564, 564, 657, 657, 669, 669, 685, 685, 751, 751, 827, 827], "M": [84, 84, 111, 111, 148, 148, 179, 179, 206, 206, 255, 255, 287, 287, 290, 290, 315, 315, 319, 319, 339, 339, 346, 346, 350, 350, 364, 364, 388, 388, 459, 459, 470, 470, 488, 488, 499, 499, 503, 503, 525, 525, 542, 542, 584, 584, 662, 662, 715, 715, 773, 773, 816, 816], "A": [88, 88, 119, 119, 153, 153, 200, 210, 234, 234, 244, 254, 266, 266, 281, 281, 282, 299, 299, 300, 313, 318, 329, 345, 377, 377, 389, 394, 399, 399, 460, 463, 465, 465, 484, 484, 496, 507, 507, 516, 524, 530, 530, 552, 579, 579, 662, 662, 703, 722, 772, 778, 809, 820], "X": [127, 127, 156, 156, 179, 179, 188, 188, 195, 195, 212, 212, 250, 250, 276, 276, 295, 295, 319, 319, 338, 338, 359, 359, 361, 361, 380, 380, 415, 415, 442, 442, 466, 466, 479, 479, 512, 512, 534, 534, 558, 558, 614, 614, 630, 630, 657, 657, 691, 691, 766, 766, 819, 819], "R": [136, 136, 146, 146, 181, 181, 188, 188, 196, 196, 228, 228, 262, 262, 279, 279, 288, 288, 312, 312, 317, 317, 324, 324, 376, 376, 396, 396, 412, 412, 444, 444, 465, 465, 483, 483, 519, 519, 532, 532, 562, 562, 615, 615, 637, 637, 648, 648, 685, 685, 783, 783, 804, 804]}, "dispersion_cm-1": {"(ζ, 0, 0)": {"ζ = 0": [0, 0, 0, 88, 92, 148, 191, 191, 194, 230, 241, 250, 272, 279, 287, 289, 299, 308, 321, 329, 331, 340, 340, 344, 347, 363, 367, 410, 419, 422, 444, 461, 463, 468, 468, 489, 494, 501, 529, 535, 543, 552, 554, 568, 616, 657, 671, 676, 686, 706, 743, 782, 811, 838], "ζ = 1/4*": [78, 104, 113, 124, 130, 169, 180, 186, 194, 215, 228, 231, 245, 265, 280, 295, 307, 316, 318, 326, 329, 334, 340, 354, 357, 361, 380, 401, 413, 426, 428, 459, 462, 469, 473, 489, 500, 503, 526, 540, 551, 557, 575, 583, 629, 643, 657, 676, 696, 702, 734, 794, 804, 832], "ζ = 1/2": [127, 127, 156, 156, 179, 179, 188, 188, 195, 195, 212, 212, 250, 250, 276, 276, 295, 295, 319, 319, 338, 338, 359, 359, 361, 361, 380, 380, 415, 415, 442, 442, 466, 466, 479, 479, 512, 512, 534, 534, 558, 558, 614, 614, 630, 630, 657, 657, 691, 691, 766, 766, 819, 819]}, "(ζ, ζ, 0)": {"ζ = 0": [0, 0, 0, 88, 92, 148, 191, 191, 194, 230, 241, 250, 272, 279, 287, 289, 299, 308, 321, 329, 331, 340, 340, 344, 347, 363, 367, 410, 419, 422, 444, 461, 463, 468, 468, 489, 494, 501, 529, 535, 543, 552, 554, 568, 616, 657, 671, 676, 686, 706, 743, 782, 811, 838], "ζ = 1/4*": [85, 94, 101, 147, 164, 182, 184, 187, 202, 208, 224, 227, 254, 261, 287, 294, 308, 310, 316, 320, 322, 333, 343, 348, 363, 367, 389, 389, 399, 416, 432, 451, 467, 472, 479, 486, 503, 504, 516, 536, 538, 562, 568, 571, 625, 629, 656, 658, 687, 726, 742, 789, 809, 832], "ζ = 1/2": [84, 84, 111, 111, 148, 148, 179, 179, 206, 206, 255, 255, 287, 287, 290, 290, 315, 315, 319, 319, 339, 339, 346, 346, 350, 350, 364, 364, 388, 388, 459, 459, 470, 470, 488, 488, 499, 499, 503, 503, 525, 525, 542, 542, 584, 584, 662, 662, 715, 715, 773, 773, 816, 816]}, "(0, 0, ζ)": {"ζ = 0": [0, 0, 0, 88, 88, 148, 191, 191, 194, 230, 241, 241, 272, 272, 279, 289, 299, 299, 321, 321, 340, 340, 340, 342, 347, 347, 367, 373, 419, 444, 461, 461, 468, 468, 489, 489, 494, 524, 535, 535, 552, 552, 554, 567, 657, 657, 671, 675, 676, 686, 743, 743, 812, 838], "ζ = 1/4*": [40, 40, 88, 89, 89, 157, 182, 182, 208, 210, 233, 233, 252, 281, 281, 299, 299, 299, 309, 326, 326, 337, 337, 347, 347, 356, 366, 388, 425, 442, 459, 459, 465, 465, 493, 493, 498, 519, 536, 536, 550, 550, 558, 567, 657, 657, 668, 673, 681, 686, 747, 748, 817, 835], "ζ = 1/2": [61, 61, 88, 88, 168, 168, 171, 171, 180, 180, 228, 228, 261, 261, 288, 288, 300, 300, 330, 330, 332, 332, 334, 334, 346, 346, 388, 388, 435, 435, 457, 457, 461, 461, 497, 497, 508, 508, 536, 536, 548, 548, 564, 564, 657, 657, 669, 669, 685, 685, 751, 751, 827, 827]}}, "density_of_states": {"bin_width_cm-1": 50, "percent_of_modes": [0, 2, 5, 8, 8, 7, 14, 8, 5, 10, 9, 7, 3, 6, 2, 3, 4]}, "mean_frequency_cm-1": 413, "mean_frequency_by_element_cm-1": {"Cr": 311, "Ge": 267, "Nb": 242, "O": 482}, "debye_temperature_of_the_mean_frequency_K": 791, "widest_gap_cm-1": 8, "branch_groups": [{"branches": 50, "range_cm-1": [0, 726], "kinetic_energy_percent": {"O": 64, "Cr": 12, "Ge": 12, "Nb": 12}}, {"branches": 4, "range_cm-1": [734, 838], "kinetic_energy_percent": {"O": 94}}], "zero_point_energy_meV_per_atom": 76.7, "vibrational_free_energy_meV_per_atom": {"50 K": 77, "100 K": 76, "200 K": 70, "298 K": 58, "600 K": -14, "1000 K": -164}, "vibrational_entropy_J_per_K_mol_atoms": {"50 K": 0.5, "100 K": 2.6, "200 K": 8.9, "298 K": 15.2, "600 K": 29.6, "1000 K": 41.6}, "isochoric_heat_capacity_J_per_K_mol_atoms": {"50 K": 1.4, "100 K": 5.4, "200 K": 13.3, "298 K": 17.8, "600 K": 22.7, "1000 K": 24.1}, "isochoric_specific_heat_at_298_K_J_per_g_K": 0.512, "mean_on_site_force_constant_N_per_m": {"Cr": 343, "Ge": 381, "Nb": 439, "O": 249}, "rms_displacement_along_one_axis_at_298_K_Å": {"Cr": 0.053, "Ge": 0.056, "Nb": 0.057, "O": 0.068}, "rms_displacement_along_one_axis_at_0_K_Å": {"Cr": 0.035, "Ge": 0.033, "Nb": 0.032, "O": 0.051}, "rms_displacement_by_axis_at_298_K_Å": {"Cr": {"c": 0.049, "perpendicular to c": 0.055}, "Ge": {"c": 0.05, "perpendicular to c": 0.059}, "Nb": {"c": 0.049, "perpendicular to c": 0.061}, "O": {"c": 0.062, "perpendicular to c": 0.07}}}, "structure": {"cell": {"a": 4.577, "c": 8.903}, "sites": [["Cr", "2a", 0, 0, 0], ["Ge", "2a", 0, 0, 0.3323], ["Nb", "2a", 0, 0, 0.6701], ["O", "4c", 0.1901, 0.1901, 0.1723], ["O", "4c", 0.1913, 0.1913, 0.4929], ["O", "4c", 0.2053, 0.2053, 0.8294]], "relaxed_in": "r²SCAN+U (U = 1 eV on Cr)", "starting_structure": "a calculated one from the Alexandria database"}, "ground_state": {"method": "r²SCAN+U", "program": "dft", "energy_above_hull_meV_per_atom": 22, "magnetic_order": "antiferromagnetic"}, "notes_on_the_results": {"notes": ["The optical frequencies at Γ are without the shift of the longitudinal modes, which takes none above the highest.", "The zone's boundary is listed only where a wave doubles the cell. The softest mode there has 48% of its kinetic energy on Nb, 27% on Ge and 17% on O, and moves the atoms mostly perpendicular to c. Nb moves furthest.", "The forces are those of its calculated antiferromagnetic order at 0 K."]}, "run_times": {"this_property": ["r²SCAN+U single point (18 atoms, 128 k-points, spin-polarised): 43 s on 4 vCPUs (AMD EPYC).", "r²SCAN+U single point, 73 runs (spin-polarised): from 19 s (18 atoms, 128 k-points) to 62 s (36 atoms, 64 k-points) on 16 vCPUs (AMD EPYC), summing to 51 min.", "PBEsol+U single point, 2 runs (18 atoms, spin-polarised): 17 s (75 k-points) and 26 s (192 k-points) on 4 vCPUs (AMD EPYC).", "PBEsol+U relaxation (18 atoms, 75 k-points, spin-polarised, 5 steps): 11 s on 16 vCPUs (AMD EPYC).", "PBEsol+U single point with band energies, 2 runs (18 atoms, 192 k-points, spin-polarised): 19 s (bands at 49 k-points) and 22 s (bands at 86 k-points) on 16 vCPUs (AMD EPYC).", "PBEsol+U DFPT permittivity and Born charges with their ground state (18 atoms, 72 k-points, further k-points of its own for the field's response, spin-polarised): 37 s on 16 vCPUs (AMD EPYC).", "phonopy, phonon spectrum and thermal properties from given force constants (18 atoms): 4 s on 4 vCPUs (AMD EPYC).", "phonopy, phonon density of states from given force constants (18 atoms): 2 s on 4 vCPUs (AMD EPYC).", "phonopy, phonon dispersion from given force constants (18 atoms): 2 s on 4 vCPUs (AMD EPYC).", "Together these used 14 vCPU-hours."]}}